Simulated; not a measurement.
{"formula": "ScZr2Ga6", "space_group": "P6/mmm", "property": "optical response and colour of a metal", "method": {"name": "r²SCAN", "program": "dft", "known_error": "In our tests on 21 metals, its reflectance near 633 nm missed the measured one by 4 percentage points in the median, but by 19 to 28 in copper, TiN and AuAl₂, and in an earlier test by 38 in VN."}, "notes": ["The spectrum is that of independent particles, without local fields or spin–orbit coupling. The free electrons' damping isn't calculated, but taken as 0.1 eV. The transitions between bands are smeared by 0.1 eV, and their lifetimes, which would smooth peaks and dips, are left out.", "A reflectance is a flat surface's at normal incidence, and the colour is that of its mirror reflection in daylight. They and ε are means over polarisations. The film is free-standing and has that mean ε, and the sunlight is AM1.5G. The sphere is far smaller than the wavelength, and a value for a range is a mean over photon energy.", "The lowest plasmon is taken as the first energy at which ε₁ rises through zero with an ε₂ under 2, or under 5 if that zero is sharp. The strongest peak of energy loss can lie far higher. Over 8 eV ε₁ often grazes zero, so the plasmon can be many eV wide, and another zero could have counted. Its energy hasn't been tested against measurement."], "values": {"unscreened_plasma_energy_of_free_electrons_eV": 3.7, "least_unscreened_plasma_energy_over_polarisations_eV": 3.14, "polarisation_of_plasmon_and_onset": "across c", "lowest_plasmon_eV": 15.07, "interband_onset_eV": null, "reflectance_percent": {"450 nm": 47, "550 nm": 52, "633 nm": 52, "650 nm": 52}, "permittivity_at_633_nm": {"ε1": 6.0, "ε2": 22}, "interband_ε2": {"0.5 eV": 27, "0.75 eV": 25, "1 eV": 29, "1.25 eV": 30, "1.5 eV": 24, "2 eV": 22, "3 eV": 17, "5 eV": 13}, "colour_CIELAB": {"L*": 77, "a*": -1, "b*": 4, "C*": 4}, "sunlight_absorbed_by_an_opaque_piece_percent": 46, "daylight_through_a_10_nm_film_percent": 21, "width_of_hyperbolic_range_eV": 0.0, "absorption_of_a_small_sphere_in_water_um2_per_um3": {"400 to 700 nm": 12, "700 to 1350 nm": 4.7}, "mean_interband_ε2_from_800_to_2500_nm": 27}, "structure": {"cell": {"a": 7.099, "c": 3.677}, "sites": [["Sc", "1a", 0, 0, 0], ["Zr", "2c", "1/3", "2/3", 0], ["Ga", "6k", 0.3335, 0, 0.5]], "relaxed_in": "r²SCAN", "starting_structure": "a calculated one from the Alexandria database"}, "ground_state": {"method": "r²SCAN", "program": "dft", "energy_above_hull_meV_per_atom": 61, "magnetic_order": "none"}, "notes_on_the_results": {"notes": ["The free electrons' plasma energy is 3.70 eV (4.0 across c and 3.1 along c). The plasmon is given for light polarised across c, where the crystal conducts best. That polarisation's ε₁ first rises through zero at 0.71 eV, but with an ε₂ of 31 that is too damped to count as a plasmon. The lowest zero that is sharp, or has little loss, is the plasmon at 15.07 eV.", "Up to 8 eV, the mean ε₂ of the transitions between bands has a local peak of 31 at 1.2 eV. For light polarised across c, the ε₂ of the transitions between bands is already over 1 at 0.3 eV, the lowest energy that is looked at, so no onset is given. A clear window, in which it stays under 1 just above the plasmon, is looked for only where the plasmon lies under 5 eV.", "At 633 nm, depending on the polarisation, it reflects 54% across c and 49% along c, a contrast of 4 points by the unrounded values.", "The absorption of a small sphere of it in water has no strong, clear peak between 0.5 and 5 eV, but rises to 43 μm² per μm³ by 5 eV. The sphere's plasmon needs ε₁ near −3.5 and a small ε₂.", "From 2.83 eV to 4.35 eV, ε₁ is negative for one polarisation and positive for another, and that is the widest of several such stretches. But to count as hyperbolic it has to be larger in size than ε₂ in both, and no such range is 0.05 eV wide. Within that stretch it comes nearest at 3.08 eV, where ε is 5.8 + 15i across c and −6.9 + 17i along c."]}, "run_times": {"this_property": ["r²SCAN single point with independent-particle optics (9 atoms, 432 k-points, 121 bands, k·p interpolation between the k-points): 91 s on 4 vCPUs (Intel Xeon)."]}}